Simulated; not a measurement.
{"formula": "Cu2O", "space_group": "Pn-3m", "property": "a dopant's or impurity's charge states, levels and formation energy", "of": {"defect": "interstitial Mn"}, "series": ["Guests between the atoms in Cu2O (Pn-3m)", "Mn between the atoms in different crystals"], "results": {"r²SCAN": {"method": {"name": "r²SCAN supercell at one k-point, searched from several starting structures in PBEsol, with more supplied afterwards, corrected for its size, and set against HSE06's band edges, with the energies of the states that are stable or nearly so from a larger supercell of 120 atoms", "program": "VASP 6.6.1 for the supercells and the alignment of the band edges, and our DFT code for the host's permittivities, gap in HSE06 and competing phases, with our own scripts for the search, the relaxations and the size correction", "known_error": "As it's run here, against 10 measured levels of interstitials (all in Si or Ge), this method was 0.08 eV off on average, or 7% of the gap (18% at worst), where guessing mid-gap is 27% off. Any that it didn't find in the gap (2) count as at its edge. That passed our mark. The tests of the method as it's run here weren't blind: the calculation, and our rules for which values count, were refined after results on those cases had been seen, though nothing was fitted to them. Formation energies were checked only for 8 interstitial 3d metals in Si, and were 0.43 eV (16%) from measured ones on average, and mostly too low.", "formation_energies": "They are VASP's, all raised by 0.02 eV, which is our DFT code's difference from it on single points at a charge of 0, each with its own elements. That is because VASP's PAW files here are lighter."}, "values": {"host_band_gap_in_HSE06_eV": 2.03, "stable_charges": [2, 1, 0], "transition_levels": [{"charges": "+2/+1", "above_valence_band_eV": 0.59, "below_conduction_band_eV": 1.44}, {"charges": "+1/0", "above_valence_band_eV": 0.67, "below_conduction_band_eV": 1.36}], "formation_energy_with_fermi_level_at_valence_band_top_eV": {"+2": 2.6, "+1": 3.18, "0": 3.85}, "formation_energy_with_fermi_level_in_mid_gap_eV": 3.85, "growth_for_these_energies": {"favours_the_defect": "most", "chemical_potentials_from_elements_at_0_K_eV": {"Mn": -3.22}, "in_equilibrium_with": ["the phases into which the crystal would decompose, in its place", "elemental Cu", "solid CuO from the Materials Project", "solid Cu₃MnO₄ from our own calculations"]}, "unpaired_electrons": {"+2": 5, "+1": 4, "0": 5}, "capture_of_a_carrier": {"charge_before": 1, "captures": "electron", "zero_phonon_line_eV": 1.36, "relaxation_energy_eV": null, "mean_phonon_energy_meV": null, "huang_rhys_factor": null, "classical_barrier_to_nonradiative_capture_eV": null, "emission_peak_if_radiative_eV": null, "emission_width_at_300_K_eV": null}, "further_charges_may_be_stable": true}, "bader_charges": {"method": "Bader's partition of r²SCAN's density in our DFT code, on VASP's structures and spins, in units of e. They are usually much smaller than formal charges.", "by_the_cell's_charge": {"+2": {"guest": 1.33, "nearest_neighbours": [{"element": "Cu", "count": 2, "mean_charge": 0.43, "in_the_perfect_crystal": 0.57}, {"element": "O", "count": 4, "mean_charge": -1.18, "in_the_perfect_crystal": -1.15}]}, "+1": {"guest": 1.09, "nearest_neighbours": [{"element": "O", "count": 2, "mean_charge": -1.17, "in_the_perfect_crystal": -1.15}]}, "0": {"guest": 1.29, "nearest_neighbours": [{"element": "O", "count": 3, "mean_charge": -1.19, "in_the_perfect_crystal": -1.15}]}}}, "second_code": {"method": "Our DFT code repeated the stable states in r²SCAN as single points on VASP's structures and spins, with its own PAW files and its own energies of the elements. It then searched each for a lower electronic state, with the spin free and the atoms held. The structures, the band edges, any change in a larger supercell and any hydrogen-like estimate are taken from the first calculation, so those aren't checked.", "levels_above_valence_band": {"(+2/+1)": {"VASP_eV": 0.59, "dft_eV": 0.51, "difference_as_percent_of_the_gap": -4.1}, "(+1/0)": {"VASP_eV": 0.67, "dft_eV": 0.68, "difference_as_percent_of_the_gap": 0.3}}, "formation_energy_from_the_elements_in_mid_gap": {"VASP_eV": 0.61, "dft_eV": 0.63, "difference_as_percent": 4.0}, "search_by_charge": {"+2": "It found no state more than 0.05 eV lower.", "+1": "It found no state more than 0.05 eV lower.", "0": "It found no state more than 0.05 eV lower."}}}, "HSE06": {"method": {"name": "HSE06 supercell at one k-point, with the atoms relaxed from where r²SCAN left them after a search in PBEsol, and from the structures that were supplied afterwards, and corrected for its size, with r²SCAN's changes of energy in a larger supercell of 120 atoms", "program": "Our DFT code, after the semilocal runs in VASP 6.6.1, with our own scripts for the search, the relaxations and the size correction", "known_error": "As it's run here, against 9 measured levels of interstitials (all in Si or Ge), this method was 0.13 eV off on average, or 12% of the gap (28% at worst), where guessing mid-gap is 26% off. Any that it didn't find in the gap (2) count as at its edge. That missed our pass mark, since it lacked over a fifth of the levels. It gave no value for 1 more. The tests of the method as it's run here weren't blind: the calculation, and our rules for which values count, were refined after results on those cases had been seen, though nothing was fitted to them."}, "values": {"host_band_gap_eV": 2.03, "stable_charges": [2, 1, 0], "transition_levels": [{"charges": "+2/+1", "above_valence_band_eV": 0.69, "below_conduction_band_eV": 1.35}, {"charges": "+1/0", "above_valence_band_eV": 0.76, "below_conduction_band_eV": 1.27}], "capture_of_a_carrier": {"charge_before": 1, "captures": "electron", "zero_phonon_line_eV": 1.27, "relaxation_energy_eV": 0.94, "mean_phonon_energy_meV": null, "huang_rhys_factor": null, "classical_barrier_to_nonradiative_capture_eV": null, "emission_peak_if_radiative_eV": null, "emission_width_at_300_K_eV": null}}}, "DD-RSH-CAM": {"method": {"name": "DD-RSH-CAM supercell at one k-point, with the atoms relaxed from where r²SCAN left them after a search in PBEsol, and also from where the other hybrid did, and from the structures that were supplied afterwards, and corrected for its size, with r²SCAN's changes of energy in a larger supercell of 120 atoms", "program": "Our DFT code, after the semilocal runs in VASP 6.6.1, with our own scripts for the search, the relaxations and the size correction", "known_error": "As it's run here, against 9 measured levels of interstitials (all in Si or Ge), this method was 0.23 eV off on average, or 20% of the gap (54% at worst), and mostly too high, where guessing mid-gap is 26% off. Any that it didn't find in the gap (2) count as at its edge. That missed our pass mark, since it lacked over a fifth of the levels. It gave no value for 1 more. The tests of the method as it's run here weren't blind: the calculation, and our rules for which values count, were refined after results on those cases had been seen, though nothing was fitted to them."}, "values": {"host_band_gap_eV": 2.34, "stable_charges": null, "transition_levels": [{"charges": "+3/+2", "above_valence_band_eV": null, "below_conduction_band_eV": null}, {"charges": "+2/+1", "above_valence_band_eV": null, "below_conduction_band_eV": null}, {"charges": "+1/0", "above_valence_band_eV": null, "below_conduction_band_eV": null}]}}}, "agreement": "The functionals r²SCAN and HSE06 agree that this defect can turn positive (a donor level), and that it is stable at a charge of +2, +1 and 0. A level counts here however deep it is, and needn't dope the crystal. Further charges may be stable in r²SCAN. The defect has no settled list of charges in DD-RSH-CAM. Of the levels that can be compared, (+2/+1) differs most: r²SCAN and HSE06 put it 29% and 34% of the way up their gaps, and differ by 5% of the gap. Levels that aren't settled in DD-RSH-CAM are left out of this comparison, and may differ more. These results aren't independent: they share the structures that were supplied, the hybrids otherwise start from r²SCAN's structures and spins, or from each other's, and try no other charge, and r²SCAN takes HSE06's band edges. At a charge of +3 the two hybrids ended in different structures. Each tried the other's only where its notes say so, and no value of r²SCAN's comes from either. At a charge of +3 their spins differ, with a net moment of 0 μB in r²SCAN, 0 μB in HSE06 and 4 μB in DD-RSH-CAM.", "formation_energy_from_the_elements_in_mid_gap": {"about": "The guest comes from its element at 0 K, and any atom that it replaces returns to its own, so no compound limits their chemical potentials. The Fermi level is in the middle of HSE06's gap, and each method has its own lowest charge there. The elements have r²SCAN's structures and magnetic orders in each method, but for weak moments and moves worth under 0.05 eV, and any change that r²SCAN found in a larger supercell is added in each, unless the notes on HSE06 say otherwise. Unless it's noted otherwise, the r²SCAN and rev-vdW-DF2 values are VASP's, shifted by our DFT code's difference from it on single points in r²SCAN. The HSE06 value comes from the same code and supercells as its levels, with no dispersion forces. The rev-vdW-DF2 value comes from single points in VASP on r²SCAN's structures and spins, at each charge within 0.5 eV of the lowest in r²SCAN. HSE06's and rev-vdW-DF2's formation energies haven't been checked against measurements. HSE06's value rests on elemental Mn, and a hybrid is poorly suited to a magnetic metal.", "r²SCAN": {"program": "VASP, shifted towards our DFT code", "charge": 0, "energy_eV": 0.63}, "HSE06": {"program": "our DFT code", "charge": 0, "energy_eV": 1.1, "by_charge_with_fermi_level_at_valence_band_top_eV": {"+2": -0.35, "+1": 0.34, "0": 1.1}}, "rev-vdW-DF2": {"program": "VASP, shifted towards our DFT code", "charge": 0, "energy_eV": 1.34}, "agreement": {"on_the_sign": "they agree", "spread_eV": 0.71, "spread_as_percent_of_the_mean_size": 69}}, "explaining_quantities": {"about": "These are for the first supercell, and the charges that came out stable, except those whose energy is only an estimate. Each functional relaxes from the last one's structure, and stops once it's predicted to gain under 8 meV more (16 in r²SCAN, after its first step), so distances may be a few hundredths of an Å off its own minimum, or still the last one's. One k-point can split bonds that should be equal, by as much as 6% for a soft centre in a narrow gap, and so a splitting of that size doesn't show a real distortion. A guest's move off its site may be false too. Orbitals are Kohn–Sham ones at the supercell's one k-point, which misses the band edges, and count from that functional's own valence-band top with no correction for the cell's charge, so they aren't transition levels. The nearest atoms needn't all be bonded.", "host_band_edges_on_r²SCAN's_structure_with_the_mean_potentials_aligned": {"r²SCAN": {"valence_band_top_eV": 0.0, "conduction_band_bottom_eV": 0.79}, "HSE06": {"valence_band_top_eV": -0.82, "conduction_band_bottom_eV": 1.21}}, "host_static_permittivity_in_r²SCAN_principal_values": [9.2, 9.2, 9.2], "r²SCAN": {"moments_and_shares": "within VASP's atomic spheres", "by_charge": {"+2": {"nearest_atoms_Å": {"O": [2.1, 2.11, 2.11, 2.13], "Cu": [2.55, 2.56]}, "largest_move_of_a_host_atom_Å": 1.09, "the_cell's_moment_μB": 5, "moment_on_the_guest_μB": 4.31, "highest_filled_orbital": {"eV": -0.22, "percent_on_the_guest": 1}, "lowest_empty_orbital": {"eV": 0.68, "percent_on_the_guest": 2}}, "+1": {"nearest_atoms_Å": {"O": [1.9, 1.91], "Cu": [2.33, 2.73]}, "largest_move_of_a_host_atom_Å": 1.99, "the_cell's_moment_μB": 4, "moment_on_the_guest_μB": 3.85, "highest_filled_orbital": {"eV": 0.11, "percent_on_the_guest": 9}, "lowest_empty_orbital": {"eV": 0.91, "percent_on_the_guest": 10}}, "0": {"no_atom_moved_in_this_functional": true, "nearest_atoms_Å": {"O": [1.95, 1.95, 2.02], "Cu": [2.8]}, "largest_move_of_a_host_atom_Å": 2.7, "the_cell's_moment_μB": 5, "moment_on_the_guest_μB": 4.21, "highest_filled_orbital": {"eV": 0.21, "percent_on_the_guest": 10}, "lowest_empty_orbital": {"eV": 0.95, "percent_on_the_guest": 8}}}}, "HSE06": {"moments_and_shares": "Hirshfeld's and Voronoi's, in our DFT code", "by_charge": {"+2": {"nearest_atoms_Å": {"O": [2.11, 2.12, 2.12, 2.14], "Cu": [2.54, 2.54]}, "largest_move_of_a_host_atom_Å": 1.08, "the_cell's_moment_μB": 5, "moment_on_the_guest_μB": 4.41, "highest_filled_orbital": {"eV": -0.2, "percent_on_the_guest": 0}, "lowest_empty_orbital": {"eV": 1.86, "percent_on_the_guest": 4}}, "+1": {"nearest_atoms_Å": {"O": [1.9, 1.9], "Cu": [2.33, 2.75]}, "largest_move_of_a_host_atom_Å": 2.01, "the_cell's_moment_μB": 4, "moment_on_the_guest_μB": 4.05, "highest_filled_orbital": {"eV": 0.5, "percent_on_the_guest": 14}, "lowest_empty_orbital": {"eV": 2.1, "percent_on_the_guest": 7}}, "0": {"nearest_atoms_Å": {"O": [1.96, 1.96, 2.0], "Cu": [2.8]}, "largest_move_of_a_host_atom_Å": 2.72, "the_cell's_moment_μB": 5, "moment_on_the_guest_μB": 4.4, "highest_filled_orbital": {"eV": 0.38, "percent_on_the_guest": 4}, "lowest_empty_orbital": {"eV": 2.1, "percent_on_the_guest": 6}}}}, "DD-RSH-CAM": {"moments_and_shares": "Hirshfeld's and Voronoi's, in our DFT code", "by_charge": {"+3": {"is_settled": false, "nearest_atoms_Å": {"O": [1.95, 1.95], "Cu": [2.49, 2.51]}, "largest_move_of_a_host_atom_Å": 0.48, "the_cell's_moment_μB": 4, "moment_on_the_guest_μB": 4.34, "highest_filled_orbital": {"eV": 1.35, "percent_on_the_guest": 0}, "lowest_empty_orbital": {"eV": 2.95, "percent_on_the_guest": 1}}, "+2": {"is_settled": false, "nearest_atoms_Å": {"O": [2.12, 2.12, 2.12, 2.14], "Cu": [2.54, 2.54]}, "largest_move_of_a_host_atom_Å": 1.09, "the_cell's_moment_μB": 5, "moment_on_the_guest_μB": 4.54, "highest_filled_orbital": {"eV": 0.85, "percent_on_the_guest": 0}, "lowest_empty_orbital": {"eV": 2.85, "percent_on_the_guest": 5}}, "+1": {"is_settled": false, "nearest_atoms_Å": {"O": [1.92, 1.94], "Cu": [2.53, 2.82]}, "largest_move_of_a_host_atom_Å": 2.39, "the_cell's_moment_μB": 4, "moment_on_the_guest_μB": 4.34, "highest_filled_orbital": {"eV": 1.21, "percent_on_the_guest": 10}, "lowest_empty_orbital": {"eV": 3.12, "percent_on_the_guest": 6}}}}}, "structure": {"host": {"relaxed_in": "r²SCAN", "relaxed_by": "our DFT code", "origin_choice": 2, "cell": {"a": 4.247}, "sites": [["Cu", "4b", 0, 0, 0], ["O", "2a", 0.25, 0.25, 0.25]], "starting_structure": "a measured one from the Crystallography Open Database"}, "defect_in_r²SCAN": {"supercell_vectors_Å": [[0.0, -4.247, -8.493], [-8.493, 0.0, 4.247], [-4.247, 8.493, 0.0]], "the_16_nearest_atoms_from_the_guest_by_charge_Å": {"+2": [["O", 1.02, 0.01, -1.84], ["O", 0.92, 0.01, 1.9], ["O", -0.99, 1.86, -0.01], ["O", -0.92, -1.92, -0.04], ["Cu", 0.03, -1.83, 1.77], ["Cu", -0.01, 1.78, -1.83], ["Cu", -2.26, 1.03, 1.1], ["Cu", -2.22, -1.09, -1.11], ["Cu", 2.23, 1.1, 1.11], ["Cu", 2.28, -1.14, -1.04], ["Cu", 0.07, -1.05, -3.06], ["Cu", -0.05, 3.08, 1.06], ["Cu", 0.09, -3.15, -1.02], ["Cu", 0.02, 1.05, 3.16], ["Cu", 2.04, -0.95, 3.04], ["Cu", -2.04, -3.05, 0.95]], "+1": [["O", 1.13, 1.04, -1.13], ["O", -1.23, -0.78, 1.23], ["Cu", -0.65, 2.19, 0.48], ["Cu", 1.9, -1.94, 0.28], ["Cu", -0.27, -2.02, -1.84], ["Cu", 1.88, 2.18, 0.16], ["Cu", -0.13, 2.16, -1.96], ["Cu", 1.79, 0.26, 2.35], ["Cu", 2.14, -0.13, -2.05], ["Cu", -2.4, 0.29, -1.76], ["Cu", -2.35, -1.89, 0.26], ["Cu", -0.34, -1.81, 2.47], ["O", -1.37, -0.87, -2.77], ["O", 0.78, -3.05, -0.72], ["Cu", -2.28, 0.35, 2.27], ["O", 2.91, -0.77, 1.31]], "0": [["O", -1.13, -1.25, -0.98], ["O", 1.33, 1.03, 0.99], ["O", -1.46, 0.81, 1.12], ["Cu", -1.1, -0.22, 2.56], ["Cu", -0.31, 1.98, -1.96], ["Cu", 2.04, -0.02, -2.1], ["Cu", 0.05, -2.18, -2.04], ["Cu", -2.21, -0.18, -2.01], ["Cu", 0.26, 2.09, 2.14], ["Cu", 1.97, -2.27, 0.11], ["Cu", 2.18, -0.12, 2.15], ["Cu", 2.35, 2.07, -0.11], ["Cu", -2.23, -2.24, 0.11], ["O", -1.43, 2.88, -0.83], ["O", 0.87, 1.09, -3.04], ["O", 2.99, -1.23, -1.0]]}}}, "notes": {"on all the methods": ["Charges from +3 to −1 were calculated, in a supercell of 54 atoms whose images lie 9.5 Å apart. There, at one mean-value k-point, away from Γ, VASP relaxed 66 defect structures with PBEsol, and then, with r²SCAN, the best at each charge that the defect held. A relaxation stops, often at its first step in the second functional, once it is predicted to gain under 4 meV more in the first or 8 meV in the second (16 after its first step), and that gain is counted. One that runs out of steps may have up to 50 meV left. The size correction (after Kumagai and Oba) uses a static permittivity of 9.2. Of the structures in PBEsol, 24 began from random places, at charges of +2 and +1. Where PBEsol left other forms near the best there, the lowest few were relaxed in r²SCAN too. Last, six in PBEsol began from the best structure of a nearby charge. That stage, with its finds carried to nearby charges, lowered the first supercell's own state by 0.58 eV at +2, 0.57 eV at +1 and 2.07 eV at 0. After all that, one more structure was supplied, since other runs of ours suggested a lower state or a further stable charge. At 0 there was one that we had reached by relaxations, at this charge or others, from a structure that our searches by DFT had found for another guest in this crystal. That one was relaxed in r²SCAN in the first supercell and, if it was sound there, in the larger one, which decides. That lowered r²SCAN's own state by 1.52 eV at 0. Each form that we had reached so was also tried in PBEsol at any nearby charge where it seemed promising, and only the best were supplied.", "But for what was supplied, only its likeliest places and some random ones were calculated, so a lower one may have been missed.", "A guest that takes a host atom's site, and leaves that atom between the others, can count as this defect too, but the search often misses such forms. The values aren't compared with those of the two as separate defects, which may cost less.", "Only the nearest neighbours are listed, so longer bonds may be left out.", "Every value leaves out spin–orbit coupling, which in r²SCAN narrows the host's gap by 0.09 eV (11%).", "The host was relaxed with its symmetry kept. On a coarser k-mesh that both codes took, VASP's gap with the supercell's PAW files differs from our DFT code's in HSE06 by +0.007 eV (+0.4%), and in DD-RSH-CAM by +0.018 eV (+0.8%).", "DD-RSH-CAM's share of exact exchange comes from the electronic permittivity in r²SCAN, and wasn't made self-consistent. Fitted to the screening in the random-phase approximation on r²SCAN's bands, its inverse range is 1.37 Å⁻¹.", "The search can still miss a lower structure. In 91 settled defects of a random sample, twelve further random starting structures at each charge that they held lowered the least energy at some Fermi level by over 0.1 eV in 11, in r²SCAN's first supercell. The median of those falls was 0.4 eV (17% of the gap), and the largest 1.9 eV. Counting unstable charges too, 27 of 424 states fell by over 0.1 eV. This record's values include no such further random structures.", "To scale any error here, 0.1 eV is 4.9% of this crystal's gap in HSE06. The tests and other runs of ours that the methods' notes cite mostly used earlier builds of the programs."], "on r²SCAN": ["At a charge of −1, HSE06's search found another spin lower, by up to 2.86 eV. That may not have been run or counted in r²SCAN, so its energy there may be too high, and a level wrong or missing.", "Aligned by the mean electrostatic potential, HSE06's valence-band top lies 0.82 eV below r²SCAN's, and its conduction-band bottom 0.42 eV above r²SCAN's, whose gap is 0.79 eV with the supercell's settings. Unless it is said below, a deep level stays put while those edges move, so its depth changes by that edge's shift.", "With r²SCAN, VASP also relaxed the states that are stable or nearly so in a larger supercell, of 120 atoms whose images lie 12.7 Å apart, and corrected them likewise. That changed their energies by +0.05 eV at +2, −0.11 eV at +1 and +0.13 eV at 0. The results include those changes, while the structures are the first cell's. Any other charge takes the change of the nearest one that was repeated. Counting from the valence-band top, the first cell alone gave (+2/0) at 0.59 eV. A still larger cell might move (+2/+1), (+1/0) and the formation energy by up to as much again, either way.", "At a charge of +2, with five unpaired electrons and 90% of the atoms' spin on one Mn, it has 4 O at 2.10 to 2.13 Å and 2 Cu at 2.55 Å, and 2 Cu atoms have moved 1.0 to 1.1 Å away from it. At a charge of +1, with four unpaired electrons and 89% of the atoms' spin on one Mn, it has 2 O at 1.91 Å, and one Cu atom has moved 2.0 Å away from it. At a charge of 0, with five unpaired electrons and 89% of the atoms' spin on one Mn, it has 3 O at 1.95 to 2.02 Å, and one Cu atom has moved 2.7 Å away from it.", "These energies put the crystal 34 meV per atom above its competing phases of other formulas, so it is taken as level with them, which narrows the chemical potentials' range or fixes them. From its element at 0 K, whatever else that would form, it costs 3.22 eV less.", "At a charge of +1 the defect can capture an electron from the conduction-band bottom, which frees 1.36 eV. The atoms then rearrange, by 20.4 amu^½ Å in mass-weighted distance. An atom moves by 1.5 Å or more, even to the nearest copy of the final structure. Any error in HSE06's gap passes into these energies. So this capture's relaxation may include a step from one well to another, which one pair of parabolas doesn't describe, and no phonon energy, Huang–Rhys factor, barrier or width is given. The two charges' structures weren't found in matching places and orientations, and copies that are alike in the crystal can differ in energy in this supercell at its one k-point. So the final state was relaxed again from its copy nearest the initial structure, and ended 0.16 eV higher. With the atoms held, the captured electron's level lies near its band as the supercell's own run has that, which needn't be at the edge from which these energies count. So it may be mixed with that band's states, which would weaken the forces, and the relaxation energy, the phonons' energy, the Huang–Rhys factor, the barrier and any emission aren't settled. This isn't the light of a transition within Mn's own d or f shells, which wasn't calculated. In our tests of an earlier version of this method in GaN, emission peaks were 0.15 to 0.9 eV too low, or 4 to 26% of its gap.", "At a charge of +2 and +1 at least one starting structure didn't settle, or moved atoms too far out for this cell, and is left out. Where Mn has a partly filled d or f shell, its levels are less sure, since r²SCAN misplaces such a shell.", "No formation energy is given at a charge of +3 or −1, where the spin that lay lowest in PBEsol had some of its charge in a band, so that the one that was kept may be an excited state.", "O₂ is taken as no richer than at 1000 K and 1 bar, and all else is at 0 K.", "The level (+2/+1) lies inside r²SCAN's own valence band, and would leave the gap if it moved with that edge to HSE06's. The level (+1/0) lies inside r²SCAN's own valence band, and would leave the gap if it moved with that edge to HSE06's. The charge +1 is stable by only 0.04 eV, which is within this method's error, so it may not be stable at all.", "The chemical potentials rest on energies at 0 K in r²SCAN, by our DFT code, of the elements, the host and any competing phases, each relaxed within its symmetry and searched for lower magnetic states in small cells. Those phases were picked from lists of known and predicted crystals by earlier calculations and learned potentials' estimates, so one may have been missed. Unmeasured cells that seem to be only the host with a little of the guest weren't counted.", "The potentials depend on a compound of which our lists have no measured structure. If it isn't really so stable, the defect would usually cost less.", "At a charge of +1 and 0 it has in effect taken one Cu's site in the first supercell, so the atom without a site is the host's."], "on HSE06": ["Our DFT code then relaxed the perfect cell and eight of the defect's structures in HSE06, on the same lattice. The perfect cell's atoms hardly moved. The valence-band top is the perfect cell's highest level, moved by HSE06's step from its k-point to the true top, and the gap of 2.0 eV is HSE06's by our DFT code.", "At each structure's end our DFT code searched for a lower electronic state, with the net spin free. The atoms were held in that search, so it can miss a state that is lower only once they have moved. At a charge of +3 it found a state 2.47 eV lower, with a net moment of 4.0 μB, which isn't counted, since a carrier is in a band or a wide orbital there, which gains too much by exchange with itself in so small a cell. At a charge of −1 the state that counts is that search's, with four unpaired electrons, and lies 2.86 eV below the state with no net spin from which the search began, which is part of its gain on relaxing.", "Last, this hybrid relaxed the defect straight from each supplied structure. At 0 that gave the state that counts, whose gain on relaxing is from there.", "With r²SCAN, VASP also relaxed the states that are stable or nearly so in a larger supercell, of 120 atoms whose images lie 12.7 Å apart, and corrected them likewise. That changed their energies by +0.05 eV at +2, −0.11 eV at +1 and +0.13 eV at 0. HSE06 wasn't run in that cell, and its energies at those charges are given the same changes. A still larger cell might move a level by up to as much again, either way. Any other charge takes the change of the nearest one that was repeated.", "As the Fermi level rises through the gap, the defect's charge goes from +2 to +1, then 0. (+2/+1) lies 0.69 eV above the valence-band top and 1.35 eV below the conduction-band bottom. (+1/0) lies 0.76 eV above the valence-band top and 1.27 eV below the conduction-band bottom. No negative state was found to be stable in the gap.", "Counting from the valence-band top, the study from r²SCAN's energies, in the same gap, has (+2/+1) at 0.59 eV; (+1/0) at 0.67 eV.", "At a charge of +2, with five unpaired electrons and 88% of the atoms' spin on one Mn, it has 4 O at 2.12 Å and 2 Cu at 2.54 Å, and 2 Cu atoms have moved 1.0 to 1.1 Å away from it. At a charge of +1, with four unpaired electrons and 87% of the atoms' spin on one Mn, it has 2 O at 1.90 Å, and one Cu atom has moved 2.0 Å away from it. At a charge of 0, with five unpaired electrons and 88% of the atoms' spin on one Mn, it has 3 O at 1.96 to 2.00 Å, and one Cu atom has moved 2.7 Å away from it.", "The defect's own relaxation in HSE06 gained 1.96 eV at +3, 0.03 eV at +2, 0.05 eV at +1, 0.10 eV at 0 and 4.03 eV at −1.", "At a charge of +1 the defect can capture an electron from the conduction-band bottom, which frees 1.27 eV. The atoms then rearrange, by 19.1 amu^½ Å in mass-weighted distance, and give 0.94 eV to phonons, so the emission peaks at 0.33 eV. That relaxation includes its change of −0.29 eV from the first supercell to the larger one in r²SCAN, since that cell changed the two charges' energies unequally. An atom moves by 1.5 Å or more, even to the nearest copy of the final structure. Any error in HSE06's gap passes into these energies. So this capture's relaxation may include a step from one well to another, which one pair of parabolas doesn't describe, and no phonon energy, Huang–Rhys factor, barrier or width is given. The two charges' structures weren't found in matching places and orientations, and copies that are alike in the crystal can differ in energy in this supercell at its one k-point. So the final state was relaxed again from its copy nearest the initial structure, and ended 0.13 eV higher. The relaxation above is to the state as first found, and is unsure by at least that difference, which is 14% of it. This isn't the light of a transition within Mn's own d or f shells, which wasn't calculated. By these energies so much of what the capture frees goes to phonons that it would hardly give light, so its peak is only for information. This hybrid's light, as it's calculated here, wasn't checked against measurement.", "At a charge of +2 and +1 at least one starting structure didn't settle, or moved atoms too far out for this cell, and is left out. Where Mn has a partly filled d or f shell, its levels are less sure, since its starting structures and spins come mostly from semilocal functionals, and a hybrid too can misplace such a shell.", "The charge +1 is stable by only 0.04 eV, which is within this method's error, so it may not be stable at all.", "At a charge of +1 and 0 it has in effect taken one Cu's site in the first supercell, so the atom without a site is the host's."], "on DD-RSH-CAM": ["Our DFT code then relaxed the perfect cell and eleven of the defect's structures in DD-RSH-CAM, on the same lattice. The perfect cell's atoms hardly moved. The valence-band top is the perfect cell's highest level, moved by DD-RSH-CAM's step from its k-point to the true top, and the gap of 2.3 eV is DD-RSH-CAM's by our DFT code. DD-RSH-CAM's share of exact exchange falls from 100% at short range to 12% at long range, which is the inverse of the crystal's electronic permittivity, and is half way between at 0.3 Å. In our tests DD-RSH-CAM gives Cu₂O its measured gap, but makes those of CuCl, CuBr and CuI 0.5 to 0.8 eV too wide.", "At each structure's end our DFT code searched for a lower electronic state, with the net spin held, since that search didn't finish in the perfect cell. The atoms were held in that search, so it can miss a state that is lower only once they have moved. For the states that count it found none more than 0.03 eV lower.", "At a charge of +1 the defect was also relaxed from the structure and spin that it has in HSE06, which gave no clearly lower state that it holds tightly. At a charge of 0 the defect was also relaxed from the structure and spin that it has in HSE06, which gave the state that counts, whose gain on relaxing is from there. At a charge of −1 the defect was also relaxed from the structure and spin that it has in HSE06, which gave the state that counts, whose gain on relaxing is from there. Last, this hybrid relaxed the defect straight from each supplied structure. At 0 that came to no usable end.", "With r²SCAN, VASP also relaxed the states that are stable or nearly so in a larger supercell, of 120 atoms whose images lie 12.7 Å apart, and corrected them likewise. That changed their energies by +0.05 eV at +2, −0.11 eV at +1 and +0.13 eV at 0. DD-RSH-CAM wasn't run in that cell, and its energies at those charges are given the same changes. A still larger cell might move a level by up to as much again, either way. Any other charge takes the change of the nearest one that was repeated. But the hybrid's state takes −0.11 eV at 0 instead, which is r²SCAN's change for another of its structures or spins.", "As the Fermi level rises through the gap, the defect's charge seems to go from +3 to +2, then +1, then 0. (+3/+2) isn't settled, and came out 0.82 eV above the valence-band top and 1.52 eV below the conduction-band bottom. (+2/+1) isn't settled, and came out 1.64 eV above the valence-band top and 0.70 eV below the conduction-band bottom. (+1/0) isn't settled: at a charge of 0, a further electron may well be held like the one before it, but this method can't show by how much. It isn't known whether the defect can turn negative.", "Counting from the valence-band top, the study from r²SCAN's energies, in HSE06's gap of 2.0 eV, has (+2/+1) at 0.59 eV; (+1/0) at 0.67 eV. That puts (+2/+1) 1.44 eV and (+1/0) 1.36 eV below HSE06's conduction-band bottom.", "At a charge of +3, with four unpaired electrons, it has 2 O at 1.95 Å. At a charge of +2, with five unpaired electrons and 38% of the atoms' spin on one Mn, it has 4 O at 2.12 Å and 2 Cu at 2.54 Å, and 2 Cu atoms have moved 1.0 to 1.1 Å away from it. At a charge of +1, with four unpaired electrons and 38% of the atoms' spin on one Mn, it has 2 O at 1.93 Å, and one Cu atom has moved 2.4 Å away from it.", "At a charge of −1 the run of a structure that isn't among the stable ones in r²SCAN didn't finish soundly, and is left out.", "The defect's own relaxation in DD-RSH-CAM gained 0.18 eV at +3, 0.07 eV at +2, 0.22 eV at +1, 0.04 eV at 0 and 0.09 eV at −1.", "The following capture's numbers are only for information, and aren't settled, since its level isn't. At a charge of +3 the defect can capture an electron from the conduction-band bottom, which frees 1.52 eV. Its luminescence isn't settled, since in one parabola the forces would account for under half of the relaxation within the cell (as where a bond forms or breaks, or more rarely where one k-point sets the two states' unlike orientations apart in energy), so these numbers are only for information. The atoms then move, by 16.4 amu^½ Å in mass-weighted distance, and give 0.98 eV to phonons, so the emission peaks at 0.54 eV. Any error in DD-RSH-CAM's gap passes into these energies. So this capture's relaxation probably includes a step from one well to another, which one pair of parabolas doesn't describe, and no phonon energy, Huang–Rhys factor, barrier or width is given.", "At a charge of +2 and +1 at least one starting structure didn't settle, or moved atoms too far out for this cell, and is left out. Where Mn has a partly filled d or f shell, its levels are less sure, since its starting structures and spins come mostly from semilocal functionals, and a hybrid too can misplace such a shell. ", "These further numbers aren't settled. By DD-RSH-CAM's own states, at +3, +2, +1, 0 and −1, (+1/0) lies 0.00 eV inside the conduction band.", "At a charge of +1 it has in effect taken one Cu's site in the first supercell, so the atom without a site is the host's."]}, "run_times": ["HSE06 single point, with a search for lower states, in our DFT code (54 atoms): 450 s on 8 vCPUs (AMD EPYC).", "HSE06 relaxation, with a search for lower states, in our DFT code, 9 runs (54 to 55 atoms): 210 to 6,472 s each on 8 vCPUs (AMD EPYC, Intel Xeon).", "HSE06 band edges of the host in our DFT code (6 atoms): 7 s on 16 vCPUs (AMD EPYC).", "DD-RSH-CAM single point, with a search for lower states, in our DFT code, 2 runs (54 to 55 atoms): 2,256 to 2,666 s each on 8 vCPUs (AMD EPYC, Intel Xeon).", "DD-RSH-CAM relaxation, with a search for lower states, in our DFT code, 13 runs (54 to 55 atoms): 434 to 10,598 s each on 8 vCPUs (AMD EPYC, Intel Xeon).", "DD-RSH-CAM band edges of the host in our DFT code (6 atoms): 8 s on 16 vCPUs (AMD EPYC).", "DD-RSH-CAM relaxation, with a search for lower states, in our DFT code, which ended unfinished: 21,605 s on 8 vCPUs (Intel Xeon).", "HSE06 relaxation, with a search for lower states, in our DFT code, 2 runs (55 atoms): 22 to 29 s each on one H100.", "HSE06 single point, with a search for lower states, in our DFT code (55 atoms): 15 s on one H100.", "DD-RSH-CAM relaxation, with a search for lower states, in our DFT code (55 atoms): 56 s on one H100.", "HSE06 single point of a reference in our DFT code (29 atoms): 1,838 s on 8 vCPUs (AMD EPYC).", "r²SCAN single point, with a search for lower states, in our DFT code, 4 runs (54 to 55 atoms): 53 to 72 s each on 8 vCPUs (AMD EPYC, Intel Xeon).", "r²SCAN single point of a reference in our DFT code (29 atoms): 104 s on 8 vCPUs (AMD EPYC)."]}